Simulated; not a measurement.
{"formula": "RbKPb2Sb2", "space_group": "P3m1", "property": "effective masses", "method": {"name": "r²SCAN+rVV10 without spin–orbit coupling or phonons, as the bare bands' conductivity masses, averaged over each edge's carriers at 300 K", "program": "The DFT code and BoltzTraP2 26.3.1", "known_error": "In our tests on two lead chalcogenides, of whose gaps spin–orbit coupling takes much, masses without it were about four times the measured ones or more."}, "notes": ["A carrier's mass is the harmonic mean over directions.", "The distance to the next band is the least at one k-point, among the states within 0.1 eV of the edge.", "Coordinates of k are in the reciprocal axes of the conventional cell.", "The remaining notes are on the crystal's structure and ground state.", "The ground state's two gaps alone don't show whether spin–orbit coupling has inverted the bands.", "Without spin–orbit coupling, the gap in r²SCAN+rVV10 of a compound of Pb, Bi or Po can be far wider than the real one, as it is in PbTe and Bi₂Te₃.", "With spin–orbit coupling a gap in r²SCAN+rVV10 is usually too narrow, unless the bands are inverted, so it needn't be nearer the real one than the gap without."], "caution": "Some of these results are doubtful; see the notes after them.", "values": {"electron_mass_mₑ": 0.28, "electron_masses_by_direction_mₑ": {"in the ab plane": 0.22, "along c": 0.53}, "electron_density_of_states_mass_mₑ": 0.99, "effective_density_of_conduction_states_at_300_K_per_cm3": 2.5e+19, "conduction_bottom_at": "Γ", "distance_to_the_next_conduction_band_eV": 0.07, "hole_mass_mₑ": 0.36, "hole_masses_by_direction_mₑ": {"in the ab plane": 0.43, "along c": 0.26}, "hole_density_of_states_mass_mₑ": 1.2, "effective_density_of_valence_states_at_300_K_per_cm3": 3.2e+19, "valence_top_at": "near k = (0.07, 0.03, 0.02)", "distance_to_the_next_valence_band_eV": 0.52}, "structure": {"cell": {"a": 4.553, "c": 12.855}, "sites": [["Rb", "1a", 0, 0, 0], ["K", "1b", "1/3", "2/3", 0.5007], ["Pb", "1c", "2/3", "1/3", 0.2122], ["Pb", "1c", "2/3", "1/3", 0.6982], ["Sb", "1a", 0, 0, 0.3245], ["Sb", "1b", "1/3", "2/3", 0.8102]], "relaxed_in": "r²SCAN+rVV10", "starting_structure": "a calculated one from the Open Quantum Materials Database"}, "ground_state": {"method": "r²SCAN+rVV10", "program": "dft", "energy_above_hull_meV_per_atom": 1, "magnetic_order": "none"}, "notes_on_the_results": {"notes": ["Spin–orbit coupling, which is left out, takes much of HSE06's gap, so the real masses may be far from these, and even several times lighter.", "Spin–orbit coupling may invert these bands, which would make these masses false."]}, "run_times": {"this_property": ["r²SCAN+rVV10 single point with band energies, 2 runs (6 atoms, 144 k-points): 11 s (bands at 1 k-point) and 13 s (bands at 31 k-points) on 4 vCPUs (Intel Xeon).", "r²SCAN+rVV10 single point with band energies, 5 runs (6 atoms, 144 k-points): from 9 s (bands at 258 k-points) to 20 s (bands at 320 k-points) on 16 vCPUs (Intel Xeon), summing to 71 s.", "BoltzTraP2, band interpolation and Boltzmann transport (6 atoms, 3 bands, 644 irreducible k-points): 17 s on 4 vCPUs (AMD EPYC).", "Together these used 22 vCPU-minutes."]}}